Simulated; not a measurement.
{"formula": "AlN", "space_group": "F-43m", "property": "point defect", "of": {"defect": "interstitial Al"}, "method": {"name": "DD-RSH-CAM supercell at one k-point, with the atoms held where r²SCAN left them after a search in PBEsol, and corrected for its size", "program": "VASP 6.6.1, with our DFT code for the band gap and the permittivities, and pydefect 0.10.1 for the correction", "known_error": "This sort of defect wasn't checked systematically, but donors' levels deeper than 0.1 eV were 0.4 eV from measured ones on average, and anion vacancies' 0.2 eV."}, "notes": ["Charges from +3 to +1 were calculated, in a supercell of 72 atoms whose images lie 9.8 Å apart. There, at one mean-value k-point, away from Γ, VASP relaxed nine defect structures with PBEsol, and then, with r²SCAN, the best at each charge that the defect held. A relaxation stops, often at its first step in the second functional, once it is predicted to gain under 4 meV more in the first or 8 meV in the second, and that gain is counted. One that runs out of steps may have up to 50 meV left. The size correction (after Kumagai and Oba) uses a static permittivity of 8.0.", "The remaining notes are on the crystal's structure and ground state.", "The gap in r²SCAN is typically 20 to 30% too narrow, by our tests."], "caution": "Some of these results are doubtful; see the notes after them.", "structure": {"cell": {"a": 4.37}, "sites": [["Al", "4a", 0, 0, 0], ["N", "4c", 0.25, 0.25, 0.25]], "relaxed_in": "r²SCAN", "starting_structure": "a calculated one from the Materials Cloud three-dimensional crystals database, as copied in the data set Massive Atomic Diversity"}, "values": {"stable_charges": null, "transition_levels": null}, "ground_state": {"method": "r²SCAN", "program": "our DFT code", "energy_above_hull_meV_per_atom": 24, "magnetic_order": "none"}, "notes_on_the_results": {"notes": ["VASP then ran DD-RSH-CAM on three of the defect's structures and on the perfect cell, with the atoms held. Those are the states that were stable in r²SCAN or might become so, and the hybrid hasn't tested any other charge. The valence-band top is the perfect cell's highest level, moved by r²SCAN's step from its k-point to the true top, and the gap of 5.6 eV is DD-RSH-CAM's by our DFT code. DD-RSH-CAM's share of exact exchange falls from 100% at short range to 24% at long range, which is the inverse of the crystal's electronic permittivity, and is half way between at 0.3 Å.", "Its levels in DD-RSH-CAM aren't settled, since at a charge of +1 a carrier has a wide orbital, which in so small a cell gains up to 0.5 eV too much by exchange with itself.", "Counting from the valence-band top, the study from r²SCAN's energies, in HSE06's gap of 4.6 eV, has (+3/+2) at 3.66 eV; (+2/+1) at 4.19 eV; (+1/0) shallow, about 0.079 eV from the conduction-band bottom by a hydrogen-like model. That puts (+3/+2) 0.89 eV and (+2/+1) 0.37 eV below HSE06's conduction-band bottom.", "These further numbers aren't settled. By DD-RSH-CAM's own states, at +3, +2 and +1, (+3/+2) lies 1.30 eV below the conduction-band bottom, and (+2/+1) lies 0.74 eV below the conduction-band bottom. The energy of so spread an electron depends on the cell. At its one k-point, the perfect crystal's lowest empty level lies 0.74 eV above the conduction-band bottom, and the electron gains up to 0.46 eV by exchange with itself.", "The remaining notes are on the crystal's structure and ground state.", "The crystal lies 24 meV per atom above another structure of this formula, a measured one (COD 9008860) in space group P6_3mc."]}, "run_times": {"this_property": ["Our DFT code, r²SCAN DFPT permittivity and Born charges with their ground state (2 atoms, 432 k-points, further k-points of its own for the field's response): 3 s on 4 vCPUs (AMD EPYC).", "Our DFT code, RPA@r²SCAN dielectric matrix at one q-point with its ground state (2 atoms, 16 k-points, 187 empty bands, 150 eV screening cutoff): 2 s on 4 vCPUs (AMD EPYC).", "Our DFT code, DD-RSH-CAM single point (2 atoms, 6×6×6 k-mesh): 3 s on 16 vCPUs (AMD EPYC).", "Our DFT code, DD-RSH-CAM's screened stand-in single point with band energies (2 atoms, 6×6×6 k-mesh, bands at 1 k-point): 7 s on 16 vCPUs (AMD EPYC).", "Our DFT code, r²SCAN single point (2 atoms, 432 k-points): 3 s on 4 vCPUs (Intel Xeon).", "Our DFT code, HSE06 single point with band energies (2 atoms, 6×6×6 k-mesh, bands at 1 k-point): 2 s on 16 vCPUs (Intel Xeon).", "Our DFT code, r²SCAN single point with band energies (2 atoms, 10×10×10 k-mesh, bands at 4 k-points): 6 s on 4 vCPUs (Intel Xeon).", "Our DFT code, r²SCAN DFPT Γ-point phonons, permittivity and Born charges with their ground state (2 atoms, 432 k-points, further k-points of its own for the field's response): 6 s on 4 vCPUs (Intel Xeon).", "pydefect, finite-size charge corrections, 15 runs: 2 to 3 s each on 4 vCPUs, summing to 33 s.", "Its runs, timed or not, include those on the perfect crystal, and the semilocal search for the defect's structures."]}}